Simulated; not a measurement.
{"formula": "AlN", "space_group": "F-43m", "property": "infrared spectrum", "method": {"name": "r²SCAN, from the harmonic vibrations at Γ and the Born charges", "program": "dft", "known_error": "In our tests of r²SCAN on 200 measured infrared and Raman lines of 41 crystals, half of the frequencies were within 1.6% and nine in ten within 7%, soft ones worst, but no intensity was compared with a measurement."}, "notes": ["By symmetry, the optical modes are T2, seen in both Raman and infrared spectra.", "The lines are at their harmonic, transverse frequencies. Stability away from Γ wasn't calculated. Intensities are areas, averaged over directions and for a mole of the formula as it's written. A relative one has the largest as 100. Only the main shares of the kinetic energy are given.", "The remaining notes are on the crystal's structure and ground state.", "The gap in r²SCAN is typically 20 to 30% too narrow, by our tests."], "caution": "The crystal's structure or ground state is in some doubt; see the notes after the results.", "values": {"infrared_active_lines": 1, "strongest_line_cm-1": 664, "its_intensity_km_per_mol": 2054, "total_intensity_km_per_mol": 2054, "highest_polar_longitudinal_frequency_cm-1": 911, "lines": [{"frequency_cm-1": 664, "symmetry": "T2", "relative_intensity": 100, "raman_active": true, "kinetic_energy": "N 66%, Al 34%"}]}, "measured": ["Measured: zone-centre LO phonon 902 cm⁻¹ (zincblende)."], "structure": {"cell": {"a": 4.37}, "sites": [["Al", "4a", 0, 0, 0], ["N", "4c", 0.25, 0.25, 0.25]], "relaxed_in": "r²SCAN", "starting_structure": "a calculated one from the Materials Cloud three-dimensional crystals database, as copied in the data set Massive Atomic Diversity"}, "ground_state": {"method": "r²SCAN", "program": "dft", "energy_above_hull_meV_per_atom": 24, "magnetic_order": "none"}, "notes_on_the_results": {"notes": ["The Born charges, as means over directions and each element's atoms, are 2.54 for Al and −2.54 for N. A flat surface's strongest phonon polariton, at which the permittivity is −1, lies at 869 cm⁻¹.", "The remaining notes are on the crystal's structure and ground state.", "The crystal lies 24 meV per atom above another structure of this formula, a measured one (COD 9008860) in space group P6_3mc."]}, "run_times": {"this_property": ["r²SCAN DFPT Γ-point phonons, permittivity and Born charges with their ground state (2 atoms, 432 k-points, 576-point k-mesh for the field's response in a reduced basis): 17 s on 4 vCPUs (Intel Xeon)."]}}